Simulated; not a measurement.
{"series": "Al(CH3CH(CH2)CH3)(acac)* → Al(CH3CH(CH2)CH3)* + acac* (CH3CH(CH2)CH3 is isobutyl, C4H9) (acac is acetylacetonate, C5H7O2), on the clean faces of conductors", "what_changes": "the face", "about": "These values are gathered from the members' own records, and the series may have further members that aren't given here. A pair of members is compared in the methods that have both. The methods disagree on it if two put it in opposite orders, each by more than any stated margin, and it's otherwise too close to tell if one is within that margin. Signs are counted likewise. A percentage is null where the mean size is within the margin. Agreement between methods doesn't show that they're right.", "quantities": [{"quantity": "the reaction's energy, in eV", "methods_and_checks": ["Plane-wave PAW DFT. rev-vdW-DF2 made the structures and vibrations, from starts that learned potentials proposed, and r²SCAN+rVV10, optB88-vdW and RPBE are single points on those structures. optB88-vdW is close kin to rev-vdW-DF2, so their agreement shows little, and RPBE has no dispersion, so it binds large fragments too weakly. A star marks what is adsorbed. Each fragment is alone in its cell on a clean face, where a film that grows is crowded and rough. Energies are electronic, with no zero-point energy unless they say so. Against 9 binding energies of H, O and small molecules on Ru, Rh and Ir, derived from measurements, the mean absolute error was 0.33 eV (29% of the mean size) in rev-vdW-DF2, 0.49 (43%) in r²SCAN+rVV10, 0.33 (29%) in optB88-vdW and 0.29 (25%) in RPBE. In rev-vdW-DF2, all of them were too strong. RPBE's error is mostly that of NH₃ and two alkanes, which it binds too weakly or not at all. In rev-vdW-DF2, 7 differences between them of over 0.2 eV (0.61 on average) were 25% off, and 100% had the right sign. So rev-vdW-DF2 missed our pass mark (0.2 eV and 25%, with differences under 50% off and 85% right in sign). Trends between faces are barely tested. No measured case had a halogen, a precursor or a large ligand, or was on Mo or a compound. In all 26 whole reactions that were checked against tabulated enthalpies (of metal halides, carbonyls and RuO₄), all four methods put the way from the gaseous precursor to the film too far uphill, by a mean 1.6 to 1.9 eV a molecule (47% to 57% of the mean size). Their spread doesn't show this error, and how it's shared among the steps is unknown."], "members": [{"member": "Al₃Sc(111)", "rev-vdW-DF2": 0.13, "r²SCAN+rVV10": 0.11, "optB88-vdW": 0.18, "RPBE": -0.3}, {"member": "CoAl(110)", "note": "Al(CH3CH(CH2)CH3)(acac)* had the program's warning on its electronic state: unconfirmed nonmagnetic state.", "rev-vdW-DF2": 0.56, "r²SCAN+rVV10": 0.42, "optB88-vdW": 0.69, "RPBE": 0.37}, {"member": "IrAl(110)", "rev-vdW-DF2": 0.91, "r²SCAN+rVV10": 0.95, "optB88-vdW": 1.0, "RPBE": 0.54}, {"member": "NiAl(100)", "rev-vdW-DF2": 0.02, "r²SCAN+rVV10": 0.25, "optB88-vdW": 0.06, "RPBE": -0.21}, {"member": "NiAl(110)", "rev-vdW-DF2": 0.93, "r²SCAN+rVV10": 0.9, "optB88-vdW": 0.96, "RPBE": 0.72}, {"member": "Ni₂Al₃(10-11)", "rev-vdW-DF2": 0.22, "r²SCAN+rVV10": 0.2, "optB88-vdW": 0.3, "RPBE": -0.1}, {"member": "RhAl(110)", "rev-vdW-DF2": 0.91, "r²SCAN+rVV10": 0.98, "optB88-vdW": 0.97, "RPBE": 0.55}, {"member": "RuAl(100)", "rev-vdW-DF2": 2.03, "r²SCAN+rVV10": 2.46, "optB88-vdW": 2.09, "RPBE": 1.68}, {"member": "RuAl(110)", "rev-vdW-DF2": 0.57, "r²SCAN+rVV10": 0.68, "optB88-vdW": 0.6, "RPBE": 0.18}, {"member": "η₂-CuAl(001)", "rev-vdW-DF2": 1.25, "r²SCAN+rVV10": 1.46, "optB88-vdW": 1.29, "RPBE": 0.57}, {"member": "θ-CuAl₂(001)", "note": "acac* moves an atom of the slab by 0.8 Å, so it doesn't simply lie on the face as that was cut.", "rev-vdW-DF2": 0.56, "r²SCAN+rVV10": 0.53, "optB88-vdW": 0.62, "RPBE": 0.47}, {"member": "θ-CuAl₂(101)", "rev-vdW-DF2": 0.77, "r²SCAN+rVV10": 0.69, "optB88-vdW": 0.93, "RPBE": 0.17}], "agreement": {"margin": 0.05, "all methods but RPBE": {"on_each_member's_sign": {"agree": 11, "disagree": 0, "too_close_to_tell": 1}, "on_each_pair's_order": {"agree": 55, "disagree": 3, "too_close_to_tell": 8}}, "all methods": {"on_each_member's_sign": {"agree": 9, "disagree": 3}, "on_each_pair's_order": {"agree": 50, "disagree": 8, "too_close_to_tell": 8}}, "r²SCAN+rVV10 against rev-vdW-DF2": {"on_each_member's_sign": {"agree": 11, "disagree": 0, "too_close_to_tell": 1}, "on_each_pair's_order": {"agree": 57, "disagree": 1, "too_close_to_tell": 8}, "mean_difference": 0.0642, "mean_absolute_difference_as_percent_of_the_mean_size": 15.9, "mean_absolute_difference_in_changes_between_members_as_percent_of_their_mean_size": 29.3}, "optB88-vdW against rev-vdW-DF2": {"on_each_member's_sign": {"agree": 11, "disagree": 0, "too_close_to_tell": 1}, "on_each_pair's_order": {"agree": 58, "disagree": 0, "too_close_to_tell": 8}, "mean_difference": 0.0692, "mean_absolute_difference_as_percent_of_the_mean_size": 9.4, "mean_absolute_difference_in_changes_between_members_as_percent_of_their_mean_size": 7.2}, "RPBE against rev-vdW-DF2": {"on_each_member's_sign": {"agree": 9, "disagree": 2, "too_close_to_tell": 1}, "on_each_pair's_order": {"agree": 53, "disagree": 4, "too_close_to_tell": 9}, "mean_difference": -0.352, "mean_absolute_difference_as_percent_of_the_mean_size": 47.6, "mean_absolute_difference_in_changes_between_members_as_percent_of_their_mean_size": 31.6}}}, {"quantity": "the barrier, as the rise from the reactants to the highest of them, the top and the products, in eV", "methods_and_checks": ["Plane-wave PAW DFT. rev-vdW-DF2 made the structures and vibrations, from starts that learned potentials proposed, and r²SCAN+rVV10, optB88-vdW and RPBE are single points on those structures. optB88-vdW is close kin to rev-vdW-DF2, so their agreement shows little, and RPBE has no dispersion, so it binds large fragments too weakly. A star marks what is adsorbed. Each fragment is alone in its cell on a clean face, where a film that grows is crowded and rough. Energies are electronic, with no zero-point energy unless they say so. Against 15 barriers of small molecules on Ru, Rh, Ir and NiAl, derived from measurements (three are those of functionals that match molecular beams, one of them RPBE), the mean absolute error was 0.41 eV (46% of the mean size) in rev-vdW-DF2, 0.50 (55%) in r²SCAN+rVV10, 0.35 (39%) in optB88-vdW and 0.16 (18%) in RPBE. On average rev-vdW-DF2 put the 7 from the gas 0.56 eV (77%) too low, the 5 splittings on the surface 0.29 eV (31%) too low and the 3 recombinations 0.28 eV (22%) too high. In rev-vdW-DF2, 29 differences between them of over 0.2 eV (0.87 on average) were 58% off, and 86% had the right sign. So rev-vdW-DF2 missed our pass mark (0.2 eV and 25%, with differences under 50% off and 85% right in sign). RPBE met it. Trends between faces are barely tested. No measured case had a halogen, a precursor or a large ligand, or was on Mo or a silicide. In all 26 whole reactions that were checked against tabulated enthalpies (of metal halides, carbonyls and RuO₄), all four methods put the way from the gaseous precursor to the film too far uphill, by a mean 1.6 to 1.9 eV a molecule (47% to 57% of the mean size). Their spread doesn't show this error, and how it's shared among the steps is unknown."], "members": [{"member": "Al₃Sc(111)", "rev-vdW-DF2": 0.52, "r²SCAN+rVV10": 0.59, "optB88-vdW": 0.53, "RPBE": 0.5}, {"member": "CoAl(110)", "note": "Al(CH3CH(CH2)CH3)(acac)* had the program's warning on its electronic state: unconfirmed nonmagnetic state. On a rigid slab the saddle has no imaginary mode, so its lowest one is left out of the rates.", "rev-vdW-DF2": 0.83, "r²SCAN+rVV10": 0.86, "optB88-vdW": 0.91, "RPBE": 0.85}, {"member": "IrAl(110)", "note": "On a rigid slab the saddle has no imaginary mode, so its lowest one is left out of the rates. The top moves an atom of the slab by 1.38 Å, so it doesn't simply lie on the face as that was cut.", "rev-vdW-DF2": 1.38, "r²SCAN+rVV10": 1.58, "optB88-vdW": 1.28, "RPBE": 1.25}, {"member": "NiAl(100)", "rev-vdW-DF2": 0.9, "r²SCAN+rVV10": 1.1, "optB88-vdW": 0.99, "RPBE": 0.73}, {"member": "NiAl(110)", "rev-vdW-DF2": 1.03, "r²SCAN+rVV10": 1.11, "optB88-vdW": 1.06, "RPBE": 1.07}, {"member": "Ni₂Al₃(10-11)", "r²SCAN+rVV10": 1.54, "optB88-vdW": 1.44, "RPBE": 0.82}, {"member": "RhAl(110)", "note": "In DFT a rough band between a minimum of the reactants and one of the products showed no saddle above both, so the top is the highest minimum on it.", "rev-vdW-DF2": 1.27, "r²SCAN+rVV10": 1.36, "RPBE": 1.27}, {"member": "RuAl(100)", "note": "The reactants are still whole on both sides of this saddle, so it only changes how they're bound.", "rev-vdW-DF2": 2.23, "r²SCAN+rVV10": 2.5, "optB88-vdW": 2.21, "RPBE": 1.75}, {"member": "RuAl(110)", "rev-vdW-DF2": 0.88, "r²SCAN+rVV10": 1.03, "optB88-vdW": 0.85, "RPBE": 0.73}, {"member": "η₂-CuAl(001)", "rev-vdW-DF2": 1.75, "r²SCAN+rVV10": 1.92, "optB88-vdW": 1.77, "RPBE": 1.3}, {"member": "θ-CuAl₂(001)", "note": "acac* moves an atom of the slab by 0.8 Å, so it doesn't simply lie on the face as that was cut.", "rev-vdW-DF2": 0.89, "r²SCAN+rVV10": 0.95, "optB88-vdW": 0.93, "RPBE": 1.03}, {"member": "θ-CuAl₂(101)", "r²SCAN+rVV10": 1.32, "optB88-vdW": 1.42, "RPBE": 1.01}]}]}